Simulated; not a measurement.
{"formula": "La2AgGaS5", "space_group": "Cmc2_1", "property": "orbital make-up of the electronic states", "method": {"name": "r²SCAN, with Löwdin's projections of the states", "program": "our DFT code", "known_error": "In our tests on 61 crystals, our DFT code and VASP agreed within 0.05 eV on a centre and 1 point on a share nine times in ten, but another choice of orbitals often changes a share by 10 to 60% of itself, and typically moves a centre by 0.1 eV, or by 0.3 for an early metal's d and 0.7 for a metal's p."}, "notes": ["Our DFT code projects the states on free atoms' orbitals, made orthogonal by Löwdin's method, and our own script averages over energy, so counts and shares are approximate.", "A shell's centre is the mean energy of the middle 80% of its filled states, over all its element's atoms, and its marks are the means around their 10% and 90% points. Its count includes its share of the bonds, so a formally empty shell has one too.", "Energies are from the valence-band top, and states are counted down to −12 eV, or −17 for La 5d, Ga 4s, Ga 4p and S 3p. A shell may have gaps between its marks, so its centre is a mean and needn't be a level. Weight in a distant band can pull a mark far out, and the centre too.", "The shares of the highest filled and the lowest empty state are means over any states that are degenerate with them. Those within 0.3 eV can differ, since a flatter band nearby can outweigh that state.", "The rest of the states lies in shells that aren't named, such as most elements' outer s, or in no orbital, as between the atoms. Most metals' empty p shells aren't projected on, so their neighbours' counts and shares take in part of that weight.", "The d shell of La is wide enough to take in part of the neighbours' states, so its weight in the filled states can be too high.", "The f shell of La is empty in the free atom, so its count is mixed in from other states, and its weight in the filled states depends much on the projection.", "r²SCAN puts the empty f levels of La too low, so their share of the lowest empty states can be too high.", "The remaining notes are on the crystal's structure and ground state.", "r²SCAN puts Cu's and Ag's filled d levels too high, so such a compound's gap is typically 0.6 to 1.1 eV too narrow, and can close."], "values": {"filled_shells": {"Ag 4d": {"electrons_per_atom": 9.9, "centre_eV": -2.79, "lower_mark_eV": -3.8, "upper_mark_eV": -0.7}, "La 5d": {"electrons_per_atom": 1.7, "centre_eV": null, "lower_mark_eV": null, "upper_mark_eV": -0.9}, "La 4f": {"electrons_per_atom": 0.2, "centre_eV": -1.56, "lower_mark_eV": -4.5, "upper_mark_eV": -0.2}, "Ga 4s": {"electrons_per_atom": 1.0, "centre_eV": -7.68, "lower_mark_eV": -13.3, "upper_mark_eV": -4.3}, "Ga 4p": {"electrons_per_atom": 1.7, "centre_eV": null, "lower_mark_eV": null, "upper_mark_eV": -2.1}, "S 3p": {"electrons_per_atom": 4.7, "centre_eV": -2.39, "lower_mark_eV": -4.6, "upper_mark_eV": -0.5}}, "shares_within_0.3_eV_of_the_valence_band_top_percent": {"S 3p": 63, "Ag 4d": 24, "La 5d": 6, "La 4f": 3, "Ga 4p": 1, "the rest": 4}, "shares_within_0.3_eV_of_the_conduction_band_bottom_percent": {"La 5d": 43, "Ga 4s": 18, "S 3p": 13, "Ga 4p": 9, "La 4f": 5, "Ag 4d": 1, "the rest": 11}, "shares_of_the_highest_filled_state_percent": {"S 3p": 66, "Ag 4d": 23, "La 4f": 4, "La 5d": 3, "the rest": 3}, "shares_of_the_lowest_empty_state_percent": {"Ga 4s": 30, "La 5d": 24, "S 3p": 14, "Ga 4p": 14, "La 4f": 2, "the rest": 16}}, "structure": {"cell": {"a": 3.954, "b": 17.635, "c": 11.471}, "sites": [["Ag", "4a", 0, 0.2261, 0], ["La", "4a", 0, 0.1215, 0.34], ["La", "4a", 0, 0.128, 0.7231], ["Ga", "4a", 0, 0.4341, 0.5735], ["S", "4a", 0, 0.0409, 0.9701], ["S", "4a", 0, 0.2916, 0.3473], ["S", "4a", 0, 0.3194, 0.6642], ["S", "4a", 0, 0.3674, 0.0266], ["S", "4a", 0, 0.4982, 0.7475]], "relaxed_in": "r²SCAN", "starting_structure": "a calculated one from the Alexandria database"}, "ground_state": {"method": "r²SCAN", "program": "our DFT code", "energy_above_hull_meV_per_atom": 42, "magnetic_order": "none"}, "notes_on_the_results": {"notes": ["Part of La 5d lies far down, among the s bands, which pull its lower mark down to −12.0 eV, and can pull its centre too, which comes out at −3.61 eV, so neither is given as a value.", "Part of Ga 4p lies far down, among the s bands, which pull its lower mark down to −13.0 eV, and can pull its centre too, which comes out at −6.42 eV, so neither is given as a value."]}, "run_times": {"this_property": ["Our DFT code, r²SCAN single point with density of states (18 atoms, 147 k-points, 980-point k-mesh for the density of states): 89 s on 16 vCPUs (AMD EPYC)."]}}